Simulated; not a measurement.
{"formula": "NaSr3CoO6", "space_group": "R-3c", "property": "magnetic ground state among collinear orders", "method": {"name": "r²SCAN+U (U = 2.3 eV on Co)", "program": "dft", "known_error": "On oxides and halides with a U in our tests, it told rightly whether a magnet has a net moment or is an antiferromagnet in 158 of 184, missed measured ordered moments by 0.3 μB on average, and gave an order to 10 of 11 that really have none. Its competing phases and elements may have used any of our builds. Put on one zero, their energies agreed within 0.13 meV per atom in nine of ten, but about one magnetic run in fifty ended in another state."}, "notes": ["The moments are spins alone, and a site's is that within a sphere whose radius is about 0.4 of its atom's shortest bond.", "In our tests on oxides, the gap in r²SCAN with a U missed measured ones by 0.5 eV on average, and was about as often too wide as too narrow."], "caution": "Some of these results are doubtful; see the notes after them.", "structure": {"cell": {"a": 9.465, "c": 11.395}, "sites": [["Na", "6a", 0, 0, 0.25], ["Sr", "18e", 0.3608, 0, 0.25], ["Co", "6b", 0, 0, 0], ["O", "36f", 0.0207, 0.1727, 0.4037]], "relaxed_in": "r²SCAN+U (U = 2.3 eV on Co)", "starting_structure": "a guess, made by putting other elements into another crystal's structure, and relaxing or resizing it with learned potentials"}, "values": {"magnetic_order": "antiferromagnetic", "kind_of_order_is_decided_in_this_method": true, "net_moment_μB_per_formula_unit": 0.0, "site_moments_μB": {"Co": [1.76, -1.76]}, "list_of_orders": [{"order": "the ground state's order (spins opposed in all of the Co–Co pairs at 5.70 Å, all at 5.79 Å and none at 6.65 Å)", "energy_meV_per_magnetic_atom": -2.3}, {"order": "spins opposed in half of the Co–Co pairs at 5.70 Å, half at 5.79 Å and 1/3 at 6.65 Å", "energy_meV_per_magnetic_atom": -1.0}, {"order": "spins opposed in none of the Co–Co pairs at 5.70 Å, 2/3 at 5.79 Å and 2/3 at 6.65 Å", "energy_meV_per_magnetic_atom": -0.8}, {"order": "spins opposed in all of the Co–Co pairs at 5.70 Å, 1/3 at 5.79 Å and 2/3 at 6.65 Å", "energy_meV_per_magnetic_atom": -0.8}, {"order": "parallel spins", "energy_meV_per_magnetic_atom": 0}]}, "ground_state": {"method": "r²SCAN+U", "program": "dft", "energy_above_hull_meV_per_atom": 13}, "notes_on_the_results": {"notes": ["By their coarse meshes of k-points, the list's energies can be several meV off.", "Spins are opposed in all of the Co–Co pairs at 5.70 Å and in all at 5.79 Å. The spins form alternating (101) layers, 3.3 Å apart.", "This is the lowest state found from 12 collinear starts. The list's distances and energies, per Co, are from rougher runs with fewer k-points, on the structure relaxed from parallel spins. With the full k-points, and relaxed only where that promised a gain, this state lies 2.3 meV per Co below parallel spins. Relaxing this order promised next to no gain, so its structure is the one to which the parallel start relaxed. The list leaves out further states, from −0.6 up.", "The electrons with a U may settle in several states, and this is the lowest that a search found in this cell. A run that starts from free atoms' orbitals, with high parallel spins, ends instead in a metal. That lies 19 meV per atom above the lowest state that a search of the orbitals finds, with both on a starting guess that a learned potential had relaxed and DFT hadn't."]}}